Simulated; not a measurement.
{"formula": "NaBa2O", "space_group": "Cmme", "property": "optical response and colour of a metal", "method": {"name": "r²SCAN+rVV10", "program": "dft", "known_error": "In our tests on 21 metals, its reflectance near 633 nm missed the measured one by 4 percentage points in the median, but by 19 to 28 in copper, TiN and AuAl₂, and in an earlier test by 38 in VN."}, "notes": ["The spectrum is that of independent particles, without local fields or spin–orbit coupling. The free electrons' damping isn't calculated, but taken as 0.1 eV. The transitions between bands are smeared by 0.1 eV, and their lifetimes, which would smooth peaks and dips, are left out.", "A reflectance is a flat surface's at normal incidence, and the colour is that of its mirror reflection in daylight. They and ε are means over polarisations. The film is free-standing and has that mean ε, and the sunlight is AM1.5G. The sphere is far smaller than the wavelength, and a value for a range is a mean over photon energy.", "The lowest plasmon is taken as the first energy at which ε₁ rises through zero with an ε₂ under 2, or under 5 if that zero is sharp. The strongest peak of energy loss can lie far higher."], "structure": {"cell": {"a": 6.554, "b": 15.294, "c": 7.083}, "sites": [["Na", "4g", 0, 0.25, 0.3226], ["Ba", "8m", 0, 0.0863, 0.811], ["O", "4a", 0.25, 0, 0]], "relaxed_in": "r²SCAN+rVV10", "starting_structure": "a calculated one from the Materials Project"}, "values": {"unscreened_plasma_energy_of_free_electrons_eV": 2.41, "least_unscreened_plasma_energy_over_polarisations_eV": 2.11, "polarisation_of_plasmon_and_onset": "along b", "lowest_plasmon_eV": 3.09, "interband_onset_eV": null, "width_of_clear_window_above_plasmon_eV": 0.76, "reflectance_percent": {"450 nm": 33, "550 nm": 44, "633 nm": 60, "650 nm": 62}, "permittivity_at_633_nm": {"ε1": -2.9, "ε2": 2.1}, "interband_ε2": {"0.5 eV": 39, "0.75 eV": 17, "1 eV": 9.1, "1.25 eV": 7.9, "1.5 eV": 5.9, "2 eV": 1.9, "3 eV": 0.9, "5 eV": 1.5}, "plasmonic_quality_−ε1/ε2_at_633_nm": 1.4, "colour_CIELAB": {"L*": 74, "a*": 6, "b*": 18, "C*": 19}, "sunlight_absorbed_by_an_opaque_piece_percent": 46, "daylight_through_a_10_nm_film_percent": 81, "width_of_hyperbolic_range_eV": 0.0, "absorption_of_a_small_sphere_in_water_um2_per_um3": {"400 to 700 nm": 51, "700 to 1350 nm": 22}, "mean_interband_ε2_from_800_to_2500_nm": 14}, "ground_state": {"method": "r²SCAN+rVV10", "program": "dft", "energy_above_hull_meV_per_atom": 0, "magnetic_order": "none"}, "notes_on_the_results": {"notes": ["The free electrons' plasma energy is 2.41 eV (2.4 along a, 2.7 along b and 2.1 along c). The plasmon is given for light polarised along b, where the crystal conducts best. With the transitions between bands, the lowest plasmon lies at 3.09 eV, where that polarisation's ε₁ rises through zero and ε₂, with the free electrons' part, is 0.82. By axis, the lowest plasmons are: 2.62 eV along a, 3.09 eV along b and 3.00 eV (a zero at 0.36 eV is too damped) along c.", "Up to 8 eV, the mean ε₂ of the transitions between bands has local peaks of 1.6 at 4.8 eV and 1.4 at 6.8 eV. For light polarised along b, the ε₂ of the transitions between bands is already over 1 at 0.3 eV, the lowest energy that is looked at, so no onset is given. But it falls under 1 higher up. Counting only energies below 5 eV, it stays there longest from 2.76 eV, and that stretch ends at 3.84 eV. It stays under 1 from the plasmon up to 3.84 eV, which is a clear window of 0.76 eV.", "At 633 nm, depending on the polarisation, it reflects 62% along a, 57% along b and 61% along c, a contrast of 5 points.", "Between 0.5 and 5 eV, a small sphere of it in water absorbs with its most prominent peak at 1.92 eV, where its cross-section for each volume is 91 μm² per μm³ and ε is −2.9 + 1.8i for the polarisation that absorbs most. The sphere's plasmon needs ε₁ near −3.5 and a small ε₂.", "From 2.62 eV to 3.08 eV, ε₁ is negative for one polarisation and positive for another, and that is the widest of several such stretches. But to count as hyperbolic it has to be larger in size than ε₂ in both, and no such range is 0.05 eV wide. Within that stretch it comes nearest at 2.84 eV, where ε is 0.58 + 1.2i along a, −0.80 + 0.81i along b and −0.42 + 0.76i along c."]}, "run_times": {"this_property": ["r²SCAN+rVV10 single point with independent-particle optics (8 atoms, 162 k-points, 112 empty bands): 21 min on 4 vCPUs (AMD EPYC)."]}}